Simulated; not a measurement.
{"formula": "Mg6Zn7", "space_group": "R-3m", "property": "orbital make-up of the electronic states", "method": {"name": "r²SCAN, with Löwdin's projections of the states", "program": "our DFT code", "known_error": "In our tests on 61 crystals, our DFT code and VASP agreed within 0.05 eV on a centre and 1 point on a share nine times in ten, but another choice of orbitals often changes a share by 10 to 60% of itself, and typically moves a centre by 0.1 eV, or by 0.3 for an early metal's d and 0.7 for a metal's p."}, "notes": ["Our DFT code projects the states on free atoms' orbitals, made orthogonal by Löwdin's method, and our own script averages over energy, so counts and shares are approximate.", "A shell's centre is the mean energy of the middle 80% of its filled states, over all its element's atoms, and its marks are the means around their 10% and 90% points. Its count includes its share of the bonds, so a formally empty shell has one too.", "In our tests against measurement (in arXiv:1505.05245 and arXiv:2007.11150), r²SCAN put the d states of Zn and Cd 1.6 to 3.2 eV too high.", "Energies are from the Fermi level, and states are counted down to −17 eV. A shell may have gaps between its marks, so its centre is a mean and needn't be a level. Weight in a distant band can pull a mark far out, and the centre too.", "Densities of states are of both spins, and are converged to about 5%, except beside narrow peaks and in dips. Those at the Fermi level are averaged over about 0.1 eV, so beside a steep edge they take in its tail."], "caution": "Some of these results are doubtful; see the notes after them.", "values": {"filled_shells": {"Zn 3d": {"electrons_per_atom": 10.0, "centre_eV": -7.87, "lower_mark_eV": -8.4, "upper_mark_eV": -7.4}}, "states_at_the_fermi_level_per_eV_per_atom": 0.29, "mean_states_per_eV_per_atom_in_ranges_from_the_fermi_level": {"−1.5 to 0 eV": 0.29, "−0.3 to 0 eV": 0.29, "0 to 0.3 eV": 0.29, "0 to 1.5 eV": 0.3}, "shares_at_the_fermi_level_percent": {"Zn 3d": 1, "the rest": 99}, "states_at_the_fermi_level_per_eV_per_atom_of_its_element": {"Zn 3d": 0.006}}, "structure": {"cell": {"a": 5.149, "c": 29.175}, "sites": [["Mg", "6c", 0, 0, 0.1665], ["Mg", "6c", 0, 0, 0.3493], ["Mg", "6c", 0, 0, 0.4514], ["Zn", "3a", 0, 0, 0], ["Zn", "18h", 0.1653, 0.8347, 0.7408]], "relaxed_in": "r²SCAN", "starting_structure": "a calculated one from the Alexandria database"}, "ground_state": {"method": "r²SCAN", "program": "our DFT code", "energy_above_hull_meV_per_atom": 17, "magnetic_order": "none"}, "notes_on_the_results": {"notes": ["Within 1.5 eV of the Fermi level the density of states, per eV and atom and averaged over about 0.1 eV, is highest (0.34) at the lower end of that range. Within 1.5 eV of the Fermi level it is lowest (0.22) at −0.90 eV.", "The rest of the states lies in shells that aren't named, such as most elements' outer s, or in no orbital, as between the atoms. At the Fermi level it is so large that the named shells are a poor description. Most metals' empty p shells aren't projected on, so their neighbours' counts and shares take in part of that weight."]}, "run_times": {"this_property": ["Our DFT code, r²SCAN single point with density of states (13 atoms, 8×8×8 k-mesh, 15×15×15 k-mesh for the density of states): 39 s on 16 vCPUs (AMD EPYC)."]}}